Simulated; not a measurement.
{"formula": "PdPt12Zn3", "space_group": "P4/mmm", "property": "Bader charges", "method": {"name": "r²SCAN, with Bader's analysis of the density", "program": "our DFT code", "known_error": "In our tests on over 100 crystals, our DFT code's and VASP's mean charges of an element differed by 0.01 e in the median, and by about 0.3 e at most, in perchlorates, where our DFT code's match a calculation with all the electrons."}, "notes": ["Sites are numbered by element in the order of the structure's list, and are given only where an element's atoms differ by 0.05 e or more.", "A Bader charge is not an oxidation state: in a salt it's usually smaller, and in an alloy it also counts how the atoms share the space.", "Our own script averages the atoms' charges, and gives any maximum of the density on a bond between two like atoms of a non-metal or metalloid to those atoms.", "Electrons between the atoms, as in an electride, count as an atom's unless the density has a maximum there.", "The values leave out spin–orbit coupling."], "values": {"mean_charges_e": {"Pd": 0.19, "Pt": -0.22, "Zn": 0.82}, "charges_of_unlike_sites_e": {"Pt1": -0.12, "Pt2": -0.27, "Pt3": -0.24, "Pt4": -0.17, "Pt5": -0.27}, "mean_basin_volumes_Å3": {"Pd": 13.5, "Pt": 16.3, "Zn": 9.7}}, "structure": {"cell": {"a": 3.903, "c": 15.605}, "sites": [["Pd", "1a", 0, 0, 0], ["Pt", "1c", 0.5, 0.5, 0], ["Pt", "1d", 0.5, 0.5, 0.5], ["Pt", "2h", 0.5, 0.5, 0.2514], ["Pt", "4i", 0, 0.5, 0.1282], ["Pt", "4i", 0, 0.5, 0.3755], ["Zn", "1b", 0, 0, 0.5], ["Zn", "2g", 0, 0, 0.2517]], "relaxed_in": "r²SCAN", "starting_structure": "a calculated one from the Alexandria database"}, "ground_state": {"method": "r²SCAN", "program": "our DFT code", "energy_above_hull_meV_per_atom": 0, "magnetic_order": "none"}, "run_times": {"this_property": ["Our DFT code, r²SCAN single point with Bader charges (16 atoms, 864 k-points): 16 s on 16 vCPUs (AMD EPYC)."]}}